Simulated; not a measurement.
{"material": "amorphous SiO₂/largely crystalline HfO₂ with an oxide layer of 75% Zr and 25% B", "family": "dipole layers between amorphous silica and largely crystalline hafnia", "design": {"dopant": "B", "codopant": "Zr", "share": 75}, "added_cations_1e14_per_cm2": {"B": 1.81, "Zr": 5.44}, "method": "Learned potentials made this structure. NEP89 quenched the two films, and PET-MAD relaxed them, and then, with every mass set to 25 u, melted the middle of the stack at 5000 K, held it at 3200 K for 4.5 ps, cooled it to 1400 K in 9 ps and then to 100 K, and relaxed it. r²SCAN at 500 eV (PAW, Γ point, dipole correction) then relaxed it for up to 12 steps, towards 0.12 eV/Å. Atoms tagged 0 stayed where the potentials put them, and those tagged 2 moved as one body. The undoped stacks' and crystalline oxides' values were calculated beforehand in the DFT code, with the same PAW files. A threshold shift is the vacuum step of a blank, which is the same stack with a layer of HfO₂, less this stack's.", "check_against_measurements": "This method missed its check: for six elements, differences between mean shifts were 0.32 V off, where 0.25 was allowed and predicting no change gives 0.44. That supports a large change's direction, and not its size. The other quantities are unchecked. No measured shift was compared for B. No measured shift was compared for Zr.", "limits": "There is no silicon channel, gate metal or fixed charge, and the layer was put at the interface by hand. The potentials have no explicit long-range electrostatics. PET-MAD's energies favour large dipoles more than r²SCAN's do, so it probably exaggerates differences between layers. The slab's free faces can set its gap. The melt's height is fixed by an assumed volume for each oxide, which the added thickness mostly repeats.", "note": "This is one small glass. Its step scatters from glass to glass by 0.6 to 1.2 V, depending on the layer, so only the mean of many is a prediction. A state's shares are as the DFT code divides it among the atoms, and another division would give other shares.", "zero_of_the_shifts": "The blank only adds HfO₂ to HfO₂, which should shift nothing, yet its vacuum step lies 0.26 ± 0.05 V from that of the stack with no layer, for an unknown cause. So the zero of these shifts is unsure by about that much, and those from the blank were mostly more negative than the measured ones. This layer's mean shift is negative from the blank and positive from the stack with no layer, so the calculation doesn't show which way it moves a threshold.", "threshold_shift_of_all_cells_V": {"mean": -0.106, "standard_error": 0.074, "cells": 128, "mean_from_the_stack_with_no_layer": 0.158}, "r2SCAN": {"vacuum_step_hafnia_less_silica_eV": -1.174, "slab_gap_eV": 4.164, "highest_filled_state_shares": {"O": 0.95, "Si": 0.0, "Hf": 0.03, "Zr": 0.01, "B": 0.01}, "lowest_empty_state_shares": {"O": 0.4, "Si": 0.0, "Hf": 0.59, "Zr": 0.01, "B": 0.0}, "threshold_shift_V": -0.77, "largest_force_left_eV_per_angstrom": 0.078, "dopants": {"B": {"effective_coordination_number": 3.43, "oxygen_bond_angstrom": 1.433, "share_of_its_oxygens_on_Si": 0.0, "share_of_its_oxygens_on_Hf": 0.86}, "Zr": {"effective_coordination_number": 4.59, "oxygen_bond_angstrom": 2.044, "share_of_its_oxygens_on_Si": 0.36, "share_of_its_oxygens_on_Hf": 0.45}}, "Si_O_Si_bridges": 44, "oxygens_on_one_Si": 8, "O_O_bonds": 0}, "structure_from_the_learned_potentials": {"cell_angstrom": [10.5, 10.5, 29.0], "elements": "O O O O O Si Si O Si Si Si Si O O O O O O Si O O O Si O Si Si O Si Si O O O O O O Si O O O O Si O O O O Si Si Si O O O Si Si Si O O O O O O O Si O O O Si O O Si Si O O Hf Hf O Hf Hf O Hf O O O O O Hf O O O O Hf O O Hf Hf Hf Hf Hf O Hf O O Hf Hf O O O O O O O O Hf O O Hf O Hf O O O O O Hf O O Hf O O O O O Hf O O O O Hf O Hf O O O Hf O Zr O O O Zr O B B O O O O Zr O Zr Zr O O O O Zr O O", "tags": "11100010101011010011110001001100010111001110101101010011110111000111000021212112221112111112212111112221211122222222222121111112212221112112122211111111111111111111111", "positions_angstrom": [[7.382, 0.477, 9.97], [1.103, 8.176, 9.569], [1.147, 8.868, 17.747], [3.056, 2.138, 5.297], [9.836, 2.84, 7.59], [6.588, 8.017, 8.546], [0.978, 6.805, 12.557], [6.633, 6.939, 7.342], [2.679, 8.234, 9.272], [5.746, 5.693, 6.854], [5.51, 3.995, 11.24], [9.728, 3.36, 6.035], [9.498, 9.566, 10.301], [2.692, 3.78, 14.398], [7.892, 8.933, 8.392], [3.14, 1.171, 10.969], [4.562, 0.267, 6.464], [6.863, 2.815, 7.53], [6.186, 6.833, 11.534], [1.388, 2.959, 11.848], [7.062, 3.941, 11.597], [6.537, 7.526, 10.097], [1.737, 2.535, 6.13], [1.404, 1.349, 7.207], [3.181, 6.99, 6.71], [10.337, 5.497, 10.025], [0.522, 5.616, 8.539], [4.098, 9.515, 7.331], [10.266, 8.194, 10.463], [3.588, 9.709, 12.742], [2.936, 9.624, 8.482], [5.341, 8.984, 8.22], [10.031, 4.957, 6.16], [0.802, 0.389, 11.861], [1.696, 6.51, 6.309], [1.52, 1.563, 11.047], [3.481, 8.187, 10.642], [2.505, 7.24, 12.875], [3.284, 7.019, 8.344], [5.412, 4.876, 8.216], [4.08, 0.672, 12.192], [0.736, 1.705, 9.629], [5.243, 5.569, 11.085], [1.871, 3.975, 6.899], [4.572, 3.48, 12.448], [6.883, 3.196, 5.935], [8.594, 3.534, 11.659], [4.043, 3.029, 13.906], [3.531, 8.483, 6.208], [8.459, 1.894, 11.81], [0.426, 2.668, 5.175], [3.675, 8.167, 12.23], [5.512, 3.273, 8.33], [0.095, 1.511, 8.162], [9.425, 6.857, 10.084], [9.257, 4.114, 13.008], [0.922, 5.744, 11.274], [9.43, 4.18, 10.378], [6.562, 4.777, 5.805], [5.686, 0.841, 11.939], [7.977, 10.051, 12.523], [8.523, 10.155, 9.162], [9.449, 0.382, 8.064], [4.343, 6.039, 6.13], [8.344, 2.953, 5.327], [7.307, 0.664, 11.601], [5.338, 3.044, 9.924], [5.192, 7.715, 12.484], [0.892, 5.282, 7.0], [4.426, 1.811, 6.088], [4.299, 2.592, 7.511], [5.72, 2.302, 5.24], [7.5, 1.821, 23.395], [0.422, 2.28, 19.797], [2.248, 0.678, 23.815], [0.414, 8.734, 19.612], [4.0, 1.828, 23.395], [6.213, 9.6, 20.12], [7.653, 0.293, 19.196], [2.244, 5.931, 23.823], [0.497, 3.081, 21.816], [9.248, 8.371, 23.764], [5.696, 6.932, 20.299], [3.74, 8.569, 18.145], [2.425, 0.105, 18.33], [5.752, 0.677, 23.818], [2.096, 4.4, 20.205], [2.982, 8.891, 15.446], [0.721, 3.473, 18.262], [7.605, 3.566, 19.105], [6.289, 0.364, 16.18], [0.495, 5.606, 22.008], [3.995, 7.081, 23.392], [9.966, 1.884, 16.198], [9.248, 9.739, 22.286], [5.304, 1.971, 16.811], [7.543, 7.759, 19.7], [5.742, 4.286, 20.118], [0.455, 5.494, 19.26], [9.606, 7.091, 19.428], [9.245, 5.929, 23.825], [0.497, 1.824, 23.396], [5.749, 9.742, 22.29], [0.222, 6.103, 13.806], [5.747, 5.933, 23.822], [2.384, 9.446, 20.171], [7.562, 8.895, 18.031], [8.816, 0.555, 17.45], [7.5, 0.356, 21.997], [5.747, 3.12, 23.77], [9.248, 3.116, 23.778], [2.247, 9.745, 22.286], [2.244, 8.372, 23.758], [0.496, 8.332, 21.805], [7.498, 7.078, 23.395], [0.496, 0.359, 22.0], [9.247, 4.488, 22.303], [7.507, 3.079, 21.816], [5.744, 8.374, 23.764], [0.671, 9.593, 14.395], [3.998, 8.333, 21.806], [0.374, 1.752, 14.135], [3.77, 3.551, 19.556], [1.795, 6.988, 19.778], [8.852, 1.937, 19.689], [7.879, 9.767, 16.164], [3.196, 5.889, 16.039], [7.502, 8.328, 21.808], [3.996, 5.606, 22.009], [1.084, 5.94, 17.412], [4.001, 0.359, 22.002], [5.747, 4.494, 22.3], [2.249, 3.119, 23.77], [2.656, 1.793, 19.534], [9.373, 4.391, 20.083], [3.688, 3.358, 17.583], [0.496, 7.08, 23.392], [8.86, 0.651, 14.976], [3.727, 7.606, 19.863], [9.246, 0.672, 23.816], [9.046, 9.517, 20.184], [7.499, 5.605, 22.008], [2.244, 4.492, 22.299], [3.999, 3.081, 21.813], [2.537, 7.573, 16.819], [1.183, 0.931, 16.606], [4.304, 5.712, 18.971], [8.304, 8.032, 15.05], [2.122, 4.343, 16.574], [5.132, 2.901, 15.041], [7.648, 4.123, 16.519], [5.701, 5.72, 19.477], [0.392, 3.722, 15.622], [7.861, 4.986, 15.484], [7.046, 5.786, 18.884], [0.102, 8.11, 12.07], [0.698, 3.68, 13.586], [7.451, 6.518, 12.507], [8.549, 6.316, 14.177], [2.239, 0.109, 15.006], [8.686, 3.42, 17.175], [3.557, 1.439, 13.594], [3.664, 0.762, 16.83], [6.324, 1.855, 18.769], [9.902, 0.038, 13.239], [6.477, 3.828, 17.166], [0.549, 0.405, 19.181]]}, "structure_after_r2SCAN": {"cell_angstrom": [10.5, 10.5, 29.0], "elements": "O O O O O Si Si O Si Si Si Si O O O O O O Si O O O Si O Si Si O Si Si O O O O O O Si O O O O Si O O O O Si Si Si O O O Si Si Si O O O O O O O Si O O O Si O O Si Si O O Hf Hf O Hf Hf O Hf O O O O O Hf O O O O Hf O O Hf Hf Hf Hf Hf O Hf O O Hf Hf O O O O O O O O Hf O O Hf O Hf O O O O O Hf O O Hf O O O O O Hf O O O O Hf O Hf O O O Hf O Zr O O O Zr O B B O O O O Zr O Zr Zr O O O O Zr O O", "tags": "11100010101011010011110001001100010111001110101101010011110111000111000021212112221112111112212111112221211122222222222121111112212221112112122211111111111111111111111", "positions_angstrom": [[7.428, 0.472, 9.977], [1.154, 8.152, 9.613], [1.47, 8.938, 17.632], [3.056, 2.138, 5.297], [9.836, 2.84, 7.59], [6.588, 8.017, 8.546], [1.063, 6.802, 12.52], [6.633, 6.939, 7.342], [2.717, 8.234, 9.282], [5.746, 5.693, 6.854], [5.606, 3.977, 11.222], [9.728, 3.36, 6.035], [9.542, 9.548, 10.281], [2.853, 3.742, 14.369], [7.892, 8.933, 8.392], [3.239, 1.156, 10.904], [4.562, 0.267, 6.464], [6.863, 2.815, 7.53], [6.273, 6.822, 11.52], [1.511, 2.955, 11.779], [7.134, 3.874, 11.656], [6.572, 7.552, 10.095], [1.737, 2.535, 6.13], [1.404, 1.349, 7.207], [3.181, 6.99, 6.71], [10.362, 5.486, 10.025], [0.522, 5.616, 8.539], [4.098, 9.515, 7.331], [10.298, 8.177, 10.47], [3.683, 9.704, 12.68], [2.936, 9.624, 8.482], [5.341, 8.984, 8.22], [10.031, 4.957, 6.16], [0.926, 0.357, 11.811], [1.696, 6.51, 6.309], [1.615, 1.548, 10.999], [3.59, 8.179, 10.606], [2.587, 7.235, 12.813], [3.284, 7.019, 8.344], [5.412, 4.876, 8.216], [4.174, 0.665, 12.132], [0.764, 1.697, 9.615], [5.37, 5.548, 11.042], [1.871, 3.975, 6.899], [4.618, 3.48, 12.384], [6.883, 3.196, 5.935], [8.678, 3.501, 11.664], [4.189, 2.999, 13.855], [3.531, 8.483, 6.208], [8.572, 1.859, 11.791], [0.426, 2.668, 5.175], [3.771, 8.156, 12.196], [5.512, 3.273, 8.33], [0.095, 1.511, 8.162], [9.452, 6.845, 10.094], [9.39, 4.082, 12.978], [0.973, 5.737, 11.246], [9.464, 4.165, 10.362], [6.562, 4.777, 5.805], [5.78, 0.846, 11.937], [8.067, 10.023, 12.513], [8.544, 10.139, 9.162], [9.449, 0.382, 8.064], [4.343, 6.039, 6.13], [8.344, 2.953, 5.327], [7.397, 0.647, 11.609], [5.42, 3.024, 9.916], [5.267, 7.668, 12.489], [0.892, 5.282, 7.0], [4.426, 1.811, 6.088], [4.299, 2.592, 7.511], [5.72, 2.302, 5.24], [7.833, 1.895, 23.257], [0.718, 2.351, 19.684], [2.58, 0.752, 23.676], [0.735, 8.81, 19.482], [4.333, 1.902, 23.257], [6.51, 9.661, 20.004], [7.939, 0.357, 19.09], [2.578, 6.005, 23.684], [0.83, 3.155, 21.678], [9.58, 8.445, 23.626], [6.032, 6.981, 20.164], [4.089, 8.576, 17.991], [2.698, 0.205, 18.216], [6.085, 0.751, 23.68], [2.428, 4.474, 20.065], [3.185, 8.895, 15.314], [1.004, 3.537, 18.15], [7.897, 3.62, 19.017], [6.498, 0.392, 16.121], [0.828, 5.68, 21.87], [4.328, 7.155, 23.254], [10.175, 1.909, 16.103], [9.581, 9.813, 22.148], [5.533, 2.017, 16.717], [7.871, 7.808, 19.579], [6.071, 4.36, 19.998], [0.772, 5.572, 19.16], [9.934, 7.163, 19.315], [9.578, 6.003, 23.687], [0.83, 1.898, 23.257], [6.082, 9.816, 22.152], [0.36, 6.082, 13.779], [6.08, 6.007, 23.684], [2.718, 9.521, 20.026], [7.831, 8.934, 17.924], [9.064, 0.574, 17.337], [7.833, 0.43, 21.859], [6.08, 3.194, 23.632], [9.581, 3.19, 23.64], [2.58, 9.819, 22.148], [2.577, 8.446, 23.62], [0.83, 8.406, 21.667], [7.831, 7.152, 23.256], [0.83, 0.433, 21.862], [9.58, 4.562, 22.165], [7.84, 3.153, 21.678], [6.077, 8.448, 23.626], [0.784, 9.603, 14.358], [4.331, 8.407, 21.668], [0.532, 1.76, 14.059], [4.097, 3.627, 19.431], [2.132, 7.063, 19.635], [9.147, 1.996, 19.567], [8.073, 9.796, 16.069], [3.436, 5.897, 15.902], [7.835, 8.402, 21.67], [4.329, 5.68, 21.871], [1.359, 6.005, 17.306], [4.334, 0.433, 21.864], [6.08, 4.568, 22.162], [2.582, 3.193, 23.632], [2.944, 1.873, 19.415], [9.696, 4.448, 19.97], [3.936, 3.404, 17.465], [0.829, 7.154, 23.254], [9.005, 0.714, 14.883], [4.071, 7.672, 19.728], [9.579, 0.746, 23.678], [9.354, 9.583, 20.048], [7.832, 5.679, 21.87], [2.578, 4.566, 22.161], [4.332, 3.155, 21.675], [2.838, 7.587, 16.726], [1.406, 0.984, 16.498], [4.632, 5.765, 18.828], [8.511, 8.08, 14.941], [2.35, 4.367, 16.47], [5.354, 2.874, 14.91], [7.857, 4.166, 16.432], [6.03, 5.781, 19.326], [0.58, 3.757, 15.547], [8.082, 5.047, 15.422], [7.376, 5.832, 18.73], [0.134, 8.087, 12.077], [0.847, 3.678, 13.53], [7.57, 6.519, 12.442], [8.708, 6.354, 14.099], [2.394, 0.096, 14.911], [8.896, 3.446, 17.074], [3.671, 1.428, 13.535], [3.893, 0.82, 16.69], [6.592, 1.918, 18.681], [10.014, 0.026, 13.195], [6.68, 3.877, 17.052], [0.832, 0.476, 19.063]]}, "run_times": ["melt and quench of 2 cells with the learned potential PET-MAD, 64 runs (167 atoms): 2,121 to 6,222 s each on 4 vCPUs (AMD EPYC, Intel Xeon).", "r²SCAN relaxation, 128 runs (167 atoms): 126 to 1,137 s each on 16 vCPUs (AMD EPYC, Intel Xeon).", "HSE06 single point, 4 runs (167 atoms): 639 to 1,405 s each on 16 vCPUs (AMD EPYC, Intel Xeon)."]}